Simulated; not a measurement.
{"material": "amorphous C₈₃Si₁₇ at 2.499 g/cm³", "family": "covalent amorphous films", "design": {"base": "C", "second": "Si", "second_percent": 17, "third": null, "third_percent": 0, "fourth": null, "fourth_percent": 0, "packing": 83}, "nominal_atomic_percent": {"C": 83.0, "Si": 17.0}, "method": "One cell of this glass, which learned potentials quenched from the melt and DFT then relaxed. One cell's values scatter about the glass's. Springs hindered gas molecules from forming while it was hot, and where there is Si they also hinder any O from bonding to C or H. The density is an input. So fast a quench leaves far more dangling bonds than a real film has, and the composition may really crystallise or unmix. VASP then calculated the cells in r²SCAN+rVV10 at one k-point, without spin. A cell counts as relaxed if no force is over 0.15 eV/Å. A learned potential proposes how the ions follow a strain or a field, and directions in which it slides are pinned. That can leave one cell's modulus a fifth too high. The moduli are Voigt's averages, an upper bound. Neighbours are counted within 0.4 Å of the sum of their covalent radii but not across four-membered rings, and their means are over the atoms other than hydrogen. The mean bond length averages each kind of bond's median, and leaves out bonds to hydrogen. The formation energy is from the elements' crystals and molecules, whose runs had their own cutoff and k-meshes, with no correction. The electrons' responses are plain r²SCAN's. The spectrum is of independent electrons on a finer mesh, with the empty bands raised by HSE06's shift. The index is at 633 nm, from ε∞ in a finite field, with that spectrum's dispersion. A defect's absorption can pull a cell's index below √ε∞.", "check_against_measurements": {"summary": "Against measurements on deposited films, at their measured densities, this method's mean error, and its root-mean-square error in a change, were: Young's modulus 15% high and 31% (9 cases, and 4 with no value); index 31% high and 76% (10 cases, and 7 with no value); dielectric constant κ 4% low and 23% (13 cases, and 1 with no value). Over amorphous materials of all sorts, they were 1% high and 2% for 50 bond lengths, and 1% high and 13% for 53 coordination numbers. The index did no better than predicting no change. No formation energy or thermal conductivity was compared.", "properties": {"Young's modulus": {"bar": "missed, with an error in a change of 31%, against a bar of 22% and 143% for predicting no change", "least_change_taken_as_resolved": "37%"}, "dielectric constant κ": {"bar": "missed, with an error in a change of 23%, against a bar of 15% and 40% for predicting no change", "least_change_taken_as_resolved": "27%"}, "mean bond length": {"bar": "missed, with an error in a change of 2.7% among films, against a bar of 2% and 22% for predicting no change", "least_change_taken_as_resolved": "4%"}, "mean coordination number": {"bar": "missed, with an error in a change of 13% (15% among films), against a bar of 10% and 69% for predicting no change", "least_change_taken_as_resolved": "17%"}}, "failed": {"refractive index": "an error in a change of 76%, against a bar of 3.5% and 18% for predicting no change"}}, "atoms_in_the_cell": {"C": 83, "Si": 17}, "density_g_per_cm3": 2.499, "youngs_modulus_gpa": 266.724, "mean_coordination": 3.38, "mean_bond_length_angstrom": 1.629, "formation_energy_ev_per_atom": 0.551, "pressure_gpa": 1.569, "bulk_modulus_gpa": 174.545, "shear_modulus_gpa": 107.091, "hse06_gap_between_levels_at_gamma_ev": 0.567, "failures": ["It gave no response to a field. Its ε∞ was very uneven or far too large, as a level in the gap can make it, and is left out."], "structure_from_the_learned_potential": {"cubic_cell_side_angstrom": 9.932, "positions_angstrom": {"C": [[0.796, 2.425, 8.072], [6.537, 1.26, 1.82], [5.431, 7.68, 0.294], [5.491, 5.44, 6.789], [5.598, 2.085, 8.294], [4.867, 2.94, 5.969], [9.873, 8.158, 9.093], [4.751, 0.868, 3.703], [4.614, 5.872, 3.556], [6.524, 5.733, 2.046], [7.515, 0.269, 3.942], [6.905, 5.765, 0.665], [2.826, 8.558, 0.668], [7.076, 3.563, 5.042], [6.495, 6.816, 9.767], [5.211, 4.944, 4.428], [6.088, 7.632, 7.436], [5.504, 2.184, 9.67], [7.561, 0.616, 2.497], [6.805, 2.092, 0.533], [3.482, 3.085, 2.702], [4.297, 2.372, 1.845], [1.048, 6.005, 2.238], [1.555, 5.8, 9.496], [3.179, 2.138, 8.135], [3.833, 8.772, 5.695], [8.942, 3.064, 1.042], [3.204, 6.36, 3.681], [2.885, 6.386, 5.224], [9.83, 3.248, 7.328], [5.238, 1.425, 2.433], [6.542, 4.557, 4.165], [1.372, 5.358, 6.868], [8.651, 2.625, 6.673], [3.088, 2.4, 9.566], [6.191, 2.596, 5.588], [1.035, 6.345, 0.698], [0.09, 3.837, 1.585], [2.51, 4.082, 2.237], [4.275, 2.401, 0.394], [0.663, 7.196, 3.333], [1.673, 8.404, 3.412], [6.585, 6.65, 8.396], [1.795, 5.94, 8.209], [0.047, 7.294, 0.344], [7.264, 5.007, 3.025], [7.271, 4.542, 0.092], [7.878, 1.59, 9.448], [8.348, 3.541, 5.572], [1.688, 9.349, 1.09], [5.106, 6.768, 6.677], [1.764, 2.568, 0.253], [4.729, 4.47, 5.922], [2.3, 5.353, 2.75], [1.422, 6.549, 5.743], [0.485, 6.421, 4.582], [1.254, 7.923, 6.458], [9.419, 5.505, 4.502], [8.707, 5.456, 3.129], [8.915, 7.863, 1.033], [0.599, 1.886, 9.445], [6.505, 5.348, 7.86], [3.375, 8.576, 9.235], [9.297, 4.554, 5.535], [9.828, 5.009, 2.285], [3.814, 7.285, 6.173], [0.23, 4.436, 6.667], [1.481, 3.473, 1.3], [4.793, 8.494, 9.247], [8.475, 9.573, 7.102], [3.509, 7.881, 1.677], [8.735, 8.912, 9.919], [8.942, 0.355, 4.354], [5.282, 6.278, 2.363], [9.182, 2.04, 0.124], [1.998, 2.114, 7.412], [4.738, 7.253, 1.436], [7.067, 4.312, 8.627], [4.467, 1.99, 7.398], [1.18, 9.406, 2.362], [3.093, 7.843, 3.08], [7.536, 3.393, 0.974], [5.691, 8.961, 8.142]], "Si": [[6.946, 8.363, 4.039], [9.49, 0.447, 2.679], [1.65, 1.495, 5.658], [1.984, 9.149, 5.269], [7.577, 8.043, 6.262], [9.58, 8.038, 7.315], [2.859, 4.586, 5.738], [0.496, 9.871, 9.745], [8.73, 7.409, 2.809], [9.296, 0.931, 6.004], [4.9, 0.062, 6.744], [4.528, 8.901, 3.96], [2.626, 7.633, 7.739], [3.512, 2.323, 4.423], [7.324, 2.602, 7.971], [6.151, 0.89, 5.008], [7.562, 9.755, 8.741]]}}, "structure_relaxed_by_dft": {"cubic_cell_side_angstrom": 9.932, "positions_angstrom": {"C": [[0.752, 2.333, 8.128], [6.487, 1.26, 1.849], [5.457, 7.668, 0.228], [5.503, 5.442, 6.733], [5.504, 1.923, 8.382], [4.889, 3.099, 5.555], [9.78, 8.043, 9.055], [4.718, 0.872, 3.741], [4.625, 5.932, 3.492], [6.558, 5.789, 2.022], [7.498, 0.282, 3.943], [6.953, 5.791, 0.642], [2.851, 8.56, 0.619], [7.117, 3.704, 5.041], [6.545, 6.829, 9.72], [5.232, 5.068, 4.373], [6.126, 7.615, 7.405], [5.458, 2.199, 9.747], [7.508, 0.554, 2.489], [6.765, 2.097, 0.573], [3.402, 3.059, 2.753], [4.269, 2.4, 1.913], [1.073, 6.027, 2.225], [1.618, 5.799, 9.497], [3.092, 1.791, 8.355], [3.852, 8.795, 5.66], [8.896, 3.075, 1.115], [3.218, 6.408, 3.642], [2.918, 6.433, 5.18], [9.822, 3.215, 7.351], [5.223, 1.471, 2.488], [6.592, 4.697, 4.159], [1.458, 5.322, 6.877], [8.604, 2.655, 6.696], [3.022, 2.283, 9.702], [6.173, 2.704, 5.37], [1.047, 6.317, 0.672], [0.048, 3.856, 1.638], [2.483, 4.087, 2.281], [4.239, 2.396, 0.473], [0.72, 7.225, 3.325], [1.715, 8.438, 3.388], [6.632, 6.629, 8.345], [1.889, 5.956, 8.212], [9.927, 7.209, 0.296], [7.31, 5.161, 3.053], [7.245, 4.545, 0.084], [7.837, 1.559, 9.507], [8.354, 3.622, 5.629], [1.665, 9.298, 1.02], [5.139, 6.78, 6.624], [1.706, 2.538, 0.361], [4.748, 4.558, 5.773], [2.319, 5.38, 2.749], [1.469, 6.575, 5.735], [0.534, 6.451, 4.588], [1.287, 7.948, 6.441], [9.453, 5.549, 4.539], [8.741, 5.539, 3.169], [8.915, 7.825, 1.024], [0.547, 1.885, 9.548], [6.487, 5.325, 7.832], [3.412, 8.586, 9.203], [9.337, 4.593, 5.588], [9.832, 5.046, 2.309], [3.849, 7.311, 6.126], [0.286, 4.412, 6.714], [1.441, 3.474, 1.358], [4.826, 8.488, 9.192], [8.478, 9.611, 7.106], [3.543, 7.9, 1.627], [8.709, 8.84, 9.884], [8.94, 0.338, 4.329], [5.298, 6.302, 2.296], [9.133, 2.017, 0.214], [1.925, 1.914, 7.529], [4.747, 7.241, 1.36], [6.986, 4.283, 8.631], [4.335, 1.505, 7.744], [1.194, 9.393, 2.3], [3.125, 7.871, 3.043], [7.506, 3.4, 0.962], [5.727, 8.921, 8.085]], "Si": [[6.934, 8.372, 4.01], [9.463, 0.336, 2.627], [1.646, 1.488, 5.73], [2.013, 9.17, 5.244], [7.623, 8.05, 6.229], [9.603, 8.081, 7.261], [2.874, 4.647, 5.669], [0.452, 9.827, 9.71], [8.791, 7.507, 2.825], [9.277, 0.953, 5.98], [4.896, 0.034, 6.729], [4.541, 8.914, 3.937], [2.664, 7.635, 7.706], [3.49, 2.343, 4.488], [7.257, 2.568, 8.014], [6.141, 0.947, 4.988], [7.538, 9.743, 8.742]]}}, "run_times": ["melt and quenches on learned NEPs in LAMMPS, and an anneal on PET-MAD-S 1.6, 6 runs (100 atoms): 4,167 to 4,296 s each on 4 vCPUs (Intel Xeon).", "r²SCAN+rVV10 relaxation in VASP, 5 runs (100 atoms): 409 to 537 s each on 16 vCPUs (AMD EPYC, Intel Xeon).", "r²SCAN response to a field in VASP, with no result, 3 runs: 41 to 55 s each on 16 vCPUs (AMD EPYC, Intel Xeon).", "r²SCAN+rVV10 elastic constants in VASP, 5 runs (100 atoms): 377 to 1,365 s each on 16 vCPUs (AMD EPYC, Intel Xeon).", "HSE06 levels in VASP, 4 runs (100 atoms): 72 to 221 s each on 16 vCPUs (AMD EPYC).", "r²SCAN optical spectrum in VASP, 4 runs (100 atoms): 376 to 608 s each on 16 vCPUs (AMD EPYC).", "r²SCAN response to a field in VASP (100 atoms): 1,089 s on 16 vCPUs (Intel Xeon).", "r²SCAN+rVV10 force constants in VASP (100 atoms): 514 s on 16 vCPUs (Intel Xeon)."]}